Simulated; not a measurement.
{"material": "amorphous Zr₃₆Hf₂₆Al₂₃Y₁₅ oxide", "nominal_atomic_percent": {"Al": 8.19, "Hf": 9.25, "O": 64.41, "Y": 5.34, "Zr": 12.81}, "how_its_cells_were_made": "The learned potential PET-MAD-S 1.6 cooled 6 melts of about 101 atoms (starting temperature 4100 to 4500 K) at 90 to 99 K/ps, with its pressure corrected to DFT's, to 45% of their starting temperature, and then to 300 K in a few ps. VASP, in r²SCAN+rVV10 without spin, then relaxed each glass's atoms and volume at 0 K. Springs kept the hot anions from pairing. So fast a quench leaves more disorder than a real glass has, and the composition may really crystallise or unmix.", "cell": "Number 2 of 6. One cell's values scatter about the glass's.", "atoms_in_the_cell": {"Al": 9, "Hf": 10, "O": 67, "Y": 5, "Zr": 13}, "structure": {"method": "A learned potential's quench, last relaxed in r²SCAN+rVV10 by our DFT code.", "cubic_cell_side_angstrom": 11.005, "positions_angstrom": {"Al": [[1.63, 2.7, 5.94], [8.05, 10.85, 1.72], [2.98, 1.24, 8.18], [0.06, 0.43, 7.61], [4.9, 10.59, 1.68], [6.84, 3.04, 7.57], [8.97, 6.17, 9.44], [4.61, 5.19, 5.21], [3.64, 1.35, 3.85]], "Hf": [[1.91, 6.63, 5.08], [9.92, 7.98, 3.32], [7.29, 7.35, 1.43], [1.1, 7.5, 8.81], [4.58, 7.57, 10.58], [9.14, 3.01, 9.36], [9.45, 7.73, 6.36], [6.12, 10.24, 10.02], [5.74, 0.21, 6.16], [4.84, 7.98, 4.17]], "O": [[6.27, 2.17, 6.24], [7.1, 2.73, 9.31], [0.48, 1.35, 6.17], [2.55, 10.99, 4.21], [5.21, 3.5, 0.31], [7.75, 10.94, 5.98], [1.64, 0.04, 8.33], [9.65, 10.99, 0.86], [8.76, 7.35, 10.76], [2.93, 3.71, 1.82], [5.99, 6.06, 0.4], [10.22, 9.99, 6.92], [7.77, 8.5, 7.32], [1.23, 6.2, 3.08], [4.27, 9.95, 0.1], [10.91, 9.88, 3.62], [10.17, 4.79, 9.16], [6.46, 0.13, 0.93], [1.7, 5.6, 8.55], [6.11, 6.89, 2.97], [2.16, 9.31, 1.4], [4.96, 9.25, 5.82], [3.58, 1.02, 9.8], [8.84, 2.43, 5.09], [2.61, 2.64, 4.48], [5.25, 0.91, 4.3], [0.15, 2.52, 9.92], [0.84, 6.47, 10.8], [2.78, 3.72, 9.97], [3.74, 6.11, 3.95], [8.76, 8.69, 4.72], [4.99, 9.4, 2.87], [6.25, 8.54, 0.21], [2.54, 2.79, 7.46], [1.5, 0.67, 0.59], [3.57, 6.73, 1.11], [5.53, 6.57, 5.86], [1.77, 7.85, 6.93], [10.84, 8.3, 1.53], [0.12, 3.95, 1.11], [8.33, 9.08, 1.9], [10.1, 7.27, 8.36], [2.77, 8.3, 4.47], [0.41, 9.28, 9.9], [8.24, 4.81, 10.6], [2.75, 8.26, 9.78], [8.54, 3.59, 7.43], [8.94, 2.56, 0.46], [5.42, 4.06, 7.97], [9.6, 1.07, 8.41], [0.68, 4.17, 5.54], [8.13, 0.75, 3.16], [8.79, 5.95, 5.93], [5.32, 8.7, 8.86], [3.16, 5.25, 6.25], [9.88, 4.21, 3.51], [8.12, 9.95, 9.85], [0.39, 1.61, 2.76], [3.85, 0.45, 6.91], [8.91, 6.43, 2.31], [7.16, 3.96, 2.35], [7.34, 6.11, 8.64], [10.97, 7.3, 5.0], [4.66, 6.12, 9.12], [5.28, 3.97, 4.22], [3.85, 1.02, 2.04], [6.39, 0.11, 8.21]], "Y": [[2.7, 9.76, 6.1], [4.94, 5.01, 2.21], [6.89, 2.45, 4.03], [9.55, 0.33, 4.75], [1.11, 3.84, 3.14]], "Zr": [[1.36, 10.74, 2.64], [8.35, 10.48, 7.84], [1.66, 7.28, 1.43], [10.72, 1.77, 0.8], [9.75, 9.08, 10.99], [3.57, 2.47, 0.43], [9.62, 4.15, 5.6], [0.88, 4.47, 10.2], [2.32, 10.25, 10.4], [3.43, 4.61, 8.16], [6.16, 7.35, 7.61], [6.29, 4.63, 9.94], [8.92, 4.4, 1.74]]}}, "density": {"method": "The volume that VASP's r²SCAN+rVV10 gave after the learned potential's quench.", "known_error": "It was 4% from the measured density (root mean square) in 45 oxide glasses and dense films.", "g_per_cm3": 5.89}, "thermal_conductivity": {"method": "Calculated by the harmonic theory of Allen and Feldman, in r²SCAN+rVV10 without spin, by our plane-wave PAW DFT code. That relaxed the cell's atoms again at its volume, to 0.003 eV/Å, and found its force constants by perturbation theory, at 500 eV and Γ. They were interpolated to 4×4×4 wavevectors, with the long-ranged forces of the Born charges. A mode's diffusivity sums its couplings to the others by the heat flux, and we gave that sum's delta function a Gaussian's standard deviation of 1.1 meV, which is four spacings of the lower half of the modes. The modes have Bose–Einstein statistics, and the structure is frozen at every temperature. Anharmonicity, the long free paths of sound waves, any electrons' heat and a film's interfaces are left out.", "known_error": "It usually reads low, and it failed its check on films. For about 55 bulk oxide glasses at room temperature, it gave a median 0.8 of the measured value, and 0.65 to 1.1 for eight in ten. About a quarter of those were measured as diffusivities, which we multiplied by our own heat capacities. For 19 oxide and nitride films the median was 0.8 too, but that range was 0.5 to 1.6, and it predicted the changes between one laboratory's films no better than assuming none. In–Zn and In–Ga–Zn oxides read 0.45 to 0.75, and no oxide of Hf or Zr could be checked. Other temperatures are nearly unchecked, and the cold values can be much lower still, as Si₃N₄'s was at 100 K.", "at_300_k_w_per_m_k": 0.881, "along_x_y_and_z_at_300_k_w_per_m_k": [0.914, 0.869, 0.859], "by_temperature_w_per_m_k": {"100 K": 0.423, "150 K": 0.598, "200 K": 0.725, "250 K": 0.816, "300 K": 0.881, "400 K": 0.961, "500 K": 1.01, "600 K": 1.03}}, "dielectric_response": {"method": "Perturbation theory in r²SCAN+rVV10 by our DFT code, on a shifted 2×2×2 mesh, with the ions' part from the harmonic modes at Γ. One soft mode can dominate that part in a cell.", "known_error": "These weren't themselves checked against measurements. In 356 oxide cells both constants were a median 2% above those of a method in VASP, whose static constant erred by about 25% against measured oxides. That one was 1.6 to 1.8 times too high for five of nine films with much La or Zr, and only 0.4 to 0.6 of the four highest measured constants, those of Nb₂O₅, SrTa₂O₆, LaLuO₃ and a bismuth borate.", "electronic_dielectric_constant": 3.95, "static_dielectric_constant": 15.9, "mean_born_charges_e": {"Al": 2.9, "Hf": 4.93, "O": -2.36, "Y": 3.85, "Zr": 4.9}}, "run_times": ["r²SCAN+rVV10 relaxation, perturbation theory with a field and Allen–Feldman sums in our DFT code (104 atoms): 699 s on 16 vCPUs (Intel Xeon)."]}